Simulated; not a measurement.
{"formula": "RbEuAsS3", "space_group": "P2_1/c", "property": "band gap and magnetic moments under pressure", "method": {"name": "r²SCAN+rVV10, from cells of slightly less and more volume with the shape and atoms relaxed, at 0 K", "program": "dft", "known_error": "In our tests of r²SCAN on nine mostly stiff crystals without moments, the gap's dE/d ln V was on average 1.0 eV from the measured one and its dE/dP 7 meV per GPa, though a soft crystal's error per GPa can be many times that, and those tests say nothing of a magnet's slopes."}, "notes": ["The remaining notes are on the crystal's structure and ground state.", "r²SCAN can make the volume of a compound of divalent Eu 5% too small.", "r²SCAN puts europium's filled 4f states too high, so the real gap may be much wider than r²SCAN's.", "r²SCAN+rVV10 can choose the wrong magnetic order, or give one to a crystal that really has none."], "caution": "Some of these results are doubtful; see the notes after them.", "structure": {"cell": {"a": 9.066, "b": 8.265, "c": 8.678, "beta": 105.01}, "sites": [["Rb", "4e", 0.0928, 0.0725, 0.2245], ["Eu", "4e", 0.4352, 0.7175, 0.467], ["As", "4e", 0.2742, 0.0499, 0.6455], ["S", "4e", 0.166, 0.6907, 0.072], ["S", "4e", 0.2521, 0.0859, 0.8946], ["S", "4e", 0.4708, 0.0181, 0.2821]], "relaxed_in": "r²SCAN+rVV10", "starting_structure": "a measured one from the Crystallography Open Database"}, "values": {"gap_slope_with_pressure_meV_per_GPa": -22.9, "gap_slope_with_log_volume_eV": 0.6, "least_direct_gap_slope_with_log_volume_eV": 0.55, "log_moment_slope_with_log_volume": 0.01, "hydrostatic_bulk_modulus_GPa": 26.2}, "ground_state": {"method": "r²SCAN+rVV10", "program": "dft", "energy_above_hull_meV_per_atom": 12, "band_gap_eV": 0.46, "magnetic_order": "ferromagnetic", "kind_of_order_is_decided_in_this_method": false}, "notes_on_the_results": {"notes": ["With 2% less and more volume (steps of 0.02 in ln V), and the shape and atoms relaxed, in the same magnetic order, the pressure changes by +0.55 and −0.49 GPa, which is a bulk modulus of 26.2 GPa. Each 1% of volume changes a by 0.32%, b by 0.21% and c by 0.37%, and the angles too.", "The r²SCAN+rVV10 gap changes by −12 meV when squeezed and by +12 meV when stretched, so dE/d ln V is 0.60 eV and dE/dP is −22.9 meV per GPa.", "The least direct gap changes by −11 meV when squeezed and by +11 meV when stretched, so its dE/d ln V is 0.55 eV and its dE/dP is −21.1 meV per GPa.", "The integral of the spin density's size, which is 1.19 μB per atom, changes by −0.02% when squeezed and by +0.02% when stretched, so d ln m/d ln V is 0.01. The net moment doesn't change.", "A slope of under 1 eV in the volume is within the method's error, so even its sign is unsure.", "The remaining notes are on the crystal's structure and ground state.", "The magnetic order is undecided, since the lowest states are too close to rank with confidence."]}, "run_times": {"this_property": ["r²SCAN+rVV10 relaxation in a fixed cell, 9 runs (24 atoms, 72 k-points, spin-polarised): from 73 s (3 steps) to 2.4 min (6 steps) on 16 vCPUs (AMD EPYC), summing to 16 min.", "r²SCAN+rVV10 single point with band energies, 3 runs (24 atoms, 72 k-points, spin-polarised): from 56 s (bands at 46 k-points) to 66 s (bands at 52 k-points) on 16 vCPUs (AMD EPYC), summing to 3.0 min.", "Together these used 4.9 vCPU-hours."]}}